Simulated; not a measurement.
{"formula": "Y6IO12", "space_group": "R-3", "property": "band gap", "method": {"name": "HSE06, without phonons or spin–orbit coupling, but for the values that name the coupling", "program": "dft", "known_error": "We have no test on such magnets, and in our tests on 44 magnetic insulators of 3d metals HSE06 missed the measured gap by 0.7 eV on average."}, "notes": ["Whether the gap is direct is judged in the zone of the magnetic cell, which is twice as large as the crystal's primitive cell and folds its bands.", "That is with the moments along c, and is only an estimate, since a magnet's band edges may be other states in the two methods.", "The remaining notes are on the crystal's structure and ground state.", "r²SCAN can choose the wrong magnetic order, or give one to a crystal that really has none."], "values": {"band_gap_eV": 1.34, "gap_type": "indirect, but nearly direct", "least_direct_gap_eV": 1.36, "band_gap_with_spin_orbit_eV": 1.34, "sizes_of_the_largest_moments_within_atomic_spheres_μB": {"O": 0.12, "I": 0.1}}, "structure": {"cell": {"a": 9.841, "c": 9.377}, "sites": [["Y", "18f", 0.0402, 0.2524, 0.6429], ["I", "3a", 0, 0, 0], ["O", "18f", 0.0313, 0.2231, 0.4002], ["O", "18f", 0.0414, 0.1915, 0.888]], "relaxed_in": "r²SCAN", "starting_structure": "a calculated one from the Alexandria database"}, "ground_state": {"method": "r²SCAN", "program": "dft", "energy_above_hull_meV_per_atom": 12, "band_gap_eV": 0.59, "band_gap_with_spin_orbit_eV": 0.59, "magnetic_order": "antiferromagnetic"}, "notes_on_the_results": {"notes": ["Spin–orbit coupling doesn't change the gap in r²SCAN on this structure, and so is taken not to change HSE06's.", "The remaining notes are on the crystal's structure and ground state.", "Each spin is spread over several atoms or lies between them. The spin density's absolute value adds up to 1.00 μB per formula unit, and the moments within atomic spheres, without their signs, to 0.77. The state that counts as parallel spins has a net moment of 0.99 μB per formula unit."]}, "run_times": {"this_property": ["HSE06 single point with band energies (38 atoms, 3×3×3 k-mesh, bands at 7 k-points, spin-polarised): 2.6 min on 32 vCPUs (Intel Xeon)."]}}